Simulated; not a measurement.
{"material": "amorphous Y₀.₆Ga₀.₄O₁.₅ on Si", "family": "amorphous insulators on silicon, germanium and other cubic channels", "design": {"channel": "Si", "host": "Y", "guest": "Ga", "share": 0.4, "nitrogen": 0}, "what": "one cell of amorphous Y₀.₆Ga₀.₄O₁.₅", "formula": "Ga17Y25O63", "method": "Quenched from the melt with the learned potential PET-MAD, which also gave the vibrations, and relaxed with its cell in r²SCAN (our DFT code). The gap with vibrations is from one snapshot, so its difference from the gap at rest is noisy. A gap is at Γ. It passes over one filled level for every 20 anions, and up to as many empty ones that are spread over fewer than ten atoms. The optical permittivity is from r²SCAN in VASP.", "check_against_measurements": {"summary": "This method failed its check, against internal photoemission from one group on 12 channels and photoemission from seven groups on silicon. Between channels, a change in the insulator's conduction edge over the channel's valence edge was 0.68 eV off (root mean square), where 0.5 was allowed and predicting no change gives 0.70. A change of insulator was 0.69 eV off for electrons, against 0.64, and 0.87 for holes, against 0.92. Without silica, both were about twice as far off as predicting no change. Against internal photoemission, the conduction edges of insulators other than silica lay 0.5 eV too low on silicon, on average, and 0.5 eV too high on germanium. Barriers for holes were 0.7 eV too high on average, and Al₂O₃'s and HfO₂'s on silicon 0.9 to 2.3 eV too high. Nine of the alloy channels weren't compared, SiGe among them. The channel's gap, which the barrier for electrons subtracts, is unchecked, as are the density, the permittivity and the bonds.", "properties": {}}, "caveats": ["By our own rule, a cell is partly crystallised if its cations' strongest Bragg peak is over half a perfect crystal's. Glassy ones have 0.15 to 0.4 of it, and some lie between.", "The hybrid's gaps of these glasses can miss those of real films by about 2 eV either way. Silica's is 9.9 eV against a measured 8.9 (Afanas'ev and Stesmans, 2000)."], "quench_ps": 14.1, "partly_crystallised": false, "density_g_cm3": 5.043, "optical_permittivity_zz": 3.636, "gap_ev": {"r2scan": 3.699, "hse06": 4.769, "dielectric_dependent_pbe0": 5.744, "dielectric_dependent_pbe0_with_vibrations": 5.549}, "cations": {"Ga": {"anions_around": 4.176, "median_bond_angstrom": 1.86}, "Y": {"anions_around": 6.56, "median_bond_angstrom": 2.322}}, "largest_force_left_ev_angstrom": 0.058, "structure_from_learned_potential": {"lattice_angstrom": [[11.336, 0.0, 0.0], [0.0, 11.336, 0.0], [0.0, 0.0, 11.336]], "sites_fractional": [["O", 0.1251, 0.2119, 0.4745], ["Ga", 0.9351, 0.1105, 0.8429], ["Y", 0.9586, 0.5342, 0.1217], ["Y", 0.1103, 0.8049, 0.1553], ["Ga", 0.8325, 0.2597, 0.0245], ["O", 0.9102, 0.6711, 0.9544], ["O", 0.9769, 0.1879, 0.9902], ["Ga", 0.8172, 0.0496, 0.4879], ["O", 0.2125, 0.9615, 0.0939], ["O", 0.323, 0.6203, 0.9252], ["Y", 0.1294, 0.0282, 0.3607], ["O", 0.1832, 0.9772, 0.561], ["O", 0.7732, 0.8187, 0.5442], ["Ga", 0.8655, 0.7124, 0.6263], ["O", 0.8168, 0.1898, 0.1692], ["O", 0.4489, 0.3565, 0.9211], ["O", 0.5679, 0.2269, 0.3909], ["O", 0.2082, 0.2093, 0.9716], ["O", 0.028, 0.3576, 0.6877], ["Y", 0.4776, 0.6891, 0.8314], ["O", 0.684, 0.4121, 0.8037], ["O", 0.7519, 0.9767, 0.3509], ["Ga", 0.3488, 0.2686, 0.0235], ["O", 0.0866, 0.5361, 0.8325], ["O", 0.5795, 0.0459, 0.8076], ["O", 0.0817, 0.389, 0.14], ["O", 0.9264, 0.6533, 0.4804], ["Y", 0.8961, 0.4455, 0.814], ["O", 0.8537, 0.1953, 0.4318], ["O", 0.7502, 0.0685, 0.6329], ["O", 0.3605, 0.3556, 0.4411], ["Y", 0.5542, 0.0217, 0.3587], ["Y", 0.9628, 0.3271, 0.5128], ["Y", 0.6245, 0.4358, 0.9939], ["O", 0.3167, 0.7581, 0.1799], ["O", 0.9626, 0.9685, 0.4851], ["O", 0.4469, 0.5315, 0.7064], ["O", 0.748, 0.8191, 0.0907], ["Y", 0.1622, 0.0109, 0.9231], ["O", 0.8301, 0.5735, 0.694], ["Ga", 0.099, 0.2384, 0.0898], ["Y", 0.6583, 0.9009, 0.6902], ["O", 0.4596, 0.8608, 0.9687], ["O", 0.9792, 0.6763, 0.2554], ["O", 0.5438, 0.5368, 0.4464], ["O", 0.7821, 0.4317, 0.4819], ["Y", 0.4817, 0.4104, 0.2895], ["Ga", 0.0408, 0.942, 0.6254], ["O", 0.8342, 0.4206, 0.0028], ["Y", 0.3675, 0.9273, 0.5834], ["Y", 0.2088, 0.1697, 0.6446], ["Ga", 0.1519, 0.4614, 0.7046], ["O", 0.3464, 0.977, 0.339], ["O", 0.7277, 0.6855, 0.3339], ["Y", 0.8115, 0.9963, 0.1526], ["Y", 0.5897, 0.7389, 0.4674], ["O", 0.2733, 0.5402, 0.3245], ["Ga", 0.7584, 0.7323, 0.9521], ["O", 0.0372, 0.442, 0.3848], ["O", 0.8524, 0.2378, 0.8015], ["Y", 0.1881, 0.3407, 0.3184], ["Y", 0.7468, 0.2983, 0.3125], ["O", 0.3024, 0.032, 0.7934], ["O", 0.9888, 0.8049, 0.6947], ["O", 0.5298, 0.3108, 0.6518], ["Y", 0.1072, 0.6209, 0.408], ["Ga", 0.1641, 0.6517, 0.9141], ["O", 0.9408, 0.9699, 0.9288], ["O", 0.0537, 0.067, 0.7385], ["Ga", 0.444, 0.9739, 0.8513], ["O", 0.181, 0.561, 0.582], ["O", 0.4321, 0.1303, 0.0428], ["Y", 0.3639, 0.5459, 0.5205], ["Ga", 0.9543, 0.8142, 0.8615], ["Y", 0.6501, 0.5031, 0.6332], ["Ga", 0.4612, 0.2498, 0.5148], ["Ga", 0.8258, 0.5556, 0.3809], ["Ga", 0.5838, 0.1705, 0.0871], ["O", 0.3809, 0.1218, 0.5632], ["O", 0.6, 0.3171, 0.1631], ["O", 0.1302, 0.6265, 0.0737], ["Y", 0.6673, 0.2069, 0.7613], ["Ga", 0.3312, 0.8073, 0.3369], ["O", 0.7852, 0.8169, 0.8168], ["O", 0.3357, 0.3598, 0.1605], ["Y", 0.3102, 0.568, 0.1243], ["O", 0.6043, 0.0332, 0.1677], ["O", 0.6275, 0.6365, 0.9616], ["O", 0.1388, 0.1707, 0.2315], ["O", 0.9757, 0.935, 0.2329], ["Ga", 0.4215, 0.3828, 0.7632], ["O", 0.6816, 0.2193, 0.9656], ["O", 0.2721, 0.347, 0.7135], ["O", 0.1603, 0.8132, 0.3522], ["O", 0.1165, 0.8092, 0.9082], ["Y", 0.8818, 0.8167, 0.3662], ["O", 0.5176, 0.8259, 0.2872], ["O", 0.6074, 0.6911, 0.658], ["Y", 0.3994, 0.9425, 0.1285], ["Y", 0.613, 0.7082, 0.1736], ["O", 0.5523, 0.9255, 0.5212], ["O", 0.8108, 0.4712, 0.2431], ["O", 0.4554, 0.8523, 0.7349], ["O", 0.377, 0.7441, 0.4823], ["O", 0.5088, 0.546, 0.1517]]}, "structure_after_r2scan": {"lattice_angstrom": [[11.577, -0.086, 0.042], [-0.086, 11.222, -0.112], [0.042, -0.112, 11.194]], "sites_fractional": [["O", 0.1227, 0.2134, 0.4788], ["Ga", 0.9399, 0.104, 0.8491], ["Y", 0.9637, 0.5283, 0.1237], ["Y", 0.1131, 0.8041, 0.1569], ["Ga", 0.8325, 0.2576, 0.005], ["O", 0.9065, 0.6625, 0.941], ["O", 0.9847, 0.185, 0.9944], ["Ga", 0.8198, 0.0468, 0.4871], ["O", 0.2164, 0.961, 0.097], ["O", 0.3223, 0.622, 0.9252], ["Y", 0.1277, 0.0286, 0.3608], ["O", 0.184, 0.9766, 0.5611], ["O", 0.7709, 0.8244, 0.5407], ["Ga", 0.857, 0.7204, 0.6277], ["O", 0.8093, 0.189, 0.1528], ["O", 0.4475, 0.3593, 0.9216], ["O", 0.5668, 0.2252, 0.3926], ["O", 0.2137, 0.2093, 0.973], ["O", 0.018, 0.3623, 0.6896], ["Y", 0.4775, 0.6903, 0.8343], ["O", 0.6892, 0.4123, 0.8012], ["O", 0.7539, 0.9752, 0.3471], ["Ga", 0.3531, 0.2665, 0.0252], ["O", 0.0859, 0.539, 0.8343], ["O", 0.5762, 0.0482, 0.8071], ["O", 0.0938, 0.3939, 0.1424], ["O", 0.9207, 0.6554, 0.4789], ["Y", 0.8943, 0.4642, 0.8161], ["O", 0.8542, 0.1923, 0.4247], ["O", 0.7527, 0.0721, 0.6332], ["O", 0.361, 0.356, 0.4421], ["Y", 0.5607, 0.0191, 0.3573], ["Y", 0.9603, 0.3269, 0.5105], ["Y", 0.6248, 0.4326, 0.993], ["O", 0.3173, 0.7566, 0.1811], ["O", 0.9636, 0.9686, 0.4849], ["O", 0.4466, 0.5322, 0.7064], ["O", 0.7546, 0.8148, 0.0872], ["Y", 0.165, 0.0126, 0.927], ["O", 0.8229, 0.5782, 0.6902], ["Ga", 0.1034, 0.2407, 0.0911], ["Y", 0.6554, 0.9024, 0.69], ["O", 0.4646, 0.8603, 0.9712], ["O", 0.9822, 0.6775, 0.2538], ["O", 0.5403, 0.5376, 0.4468], ["O", 0.7764, 0.428, 0.4825], ["Y", 0.4836, 0.411, 0.2898], ["Ga", 0.0429, 0.9407, 0.6237], ["O", 0.8356, 0.4222, 0.0029], ["Y", 0.3676, 0.9304, 0.5857], ["Y", 0.2066, 0.1699, 0.6459], ["Ga", 0.1472, 0.4606, 0.7049], ["O", 0.3525, 0.9762, 0.3413], ["O", 0.7247, 0.681, 0.3291], ["Y", 0.8193, 0.9949, 0.1457], ["Y", 0.5873, 0.7388, 0.4638], ["O", 0.269, 0.5442, 0.3288], ["Ga", 0.7596, 0.729, 0.9434], ["O", 0.0404, 0.4419, 0.3882], ["O", 0.8485, 0.2288, 0.8249], ["Y", 0.1916, 0.3428, 0.324], ["Y", 0.7462, 0.2935, 0.3074], ["O", 0.3034, 0.0265, 0.7972], ["O", 0.9898, 0.8031, 0.6915], ["O", 0.5265, 0.3111, 0.6548], ["Y", 0.1034, 0.6242, 0.4132], ["Ga", 0.168, 0.6539, 0.9148], ["O", 0.938, 0.9634, 0.9349], ["O", 0.0556, 0.065, 0.7425], ["Ga", 0.4437, 0.9739, 0.8543], ["O", 0.1816, 0.5625, 0.5845], ["O", 0.4342, 0.1286, 0.0454], ["Y", 0.3613, 0.5485, 0.5214], ["Ga", 0.9568, 0.8099, 0.8603], ["Y", 0.6472, 0.503, 0.6323], ["Ga", 0.4591, 0.25, 0.5149], ["Ga", 0.8198, 0.554, 0.3835], ["Ga", 0.5864, 0.1679, 0.0859], ["O", 0.3745, 0.1258, 0.5675], ["O", 0.6002, 0.3177, 0.166], ["O", 0.1318, 0.6259, 0.0742], ["Y", 0.667, 0.2082, 0.7595], ["Ga", 0.3275, 0.8069, 0.3394], ["O", 0.7886, 0.8148, 0.8074], ["O", 0.3378, 0.3583, 0.1651], ["Y", 0.3079, 0.5639, 0.1254], ["O", 0.608, 0.031, 0.1643], ["O", 0.6283, 0.6359, 0.9574], ["O", 0.1401, 0.1724, 0.2334], ["O", 0.9783, 0.9355, 0.2318], ["Ga", 0.4159, 0.3838, 0.7633], ["O", 0.6711, 0.2286, 0.9619], ["O", 0.2671, 0.3496, 0.7156], ["O", 0.1614, 0.8153, 0.3544], ["O", 0.1147, 0.8097, 0.91], ["Y", 0.8784, 0.8144, 0.3601], ["O", 0.5213, 0.8259, 0.2858], ["O", 0.6074, 0.6941, 0.6557], ["Y", 0.3985, 0.9426, 0.1328], ["Y", 0.6117, 0.7107, 0.1666], ["O", 0.5514, 0.9286, 0.5237], ["O", 0.8202, 0.4641, 0.2457], ["O", 0.4543, 0.8506, 0.7348], ["O", 0.3769, 0.7456, 0.4827], ["O", 0.5064, 0.5471, 0.1495]]}, "run_times": ["r²SCAN and HSE06 on the channel's crystal in our DFT code (8 atoms): 26 s on 16 vCPUs (Intel Xeon).", "melt, quench and vibrations of the glass with PET-MAD, 6 runs (105 atoms): 2,072 to 2,583 s each on 4 vCPUs (AMD EPYC).", "r²SCAN relaxation of the glass in our DFT code, 6 runs (105 atoms): 153 to 570 s each on 16 vCPUs (AMD EPYC, Intel Xeon).", "levels of the glass in our DFT code, once with HSE06 and twice with dielectric-dependent PBE0, 6 runs (105 atoms): 259 to 563 s each on 16 vCPUs (AMD EPYC, Intel Xeon).", "melt and quench of the insulator on the channel with PET-MAD, 10 runs (224 atoms): 663 to 2,727 s each on 16 vCPUs (AMD EPYC, Intel Xeon).", "r²SCAN relaxation of the stack in our DFT code, 10 runs (224 atoms): 128 to 267 s each on 16 vCPUs (AMD EPYC, Intel Xeon)."]}